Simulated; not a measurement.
{"series": "infrared bands: on several surfaces: first SiH₃(NiPr₂) binds at X–H and loses NiPr₂ as HNiPr₂; and in this step H₂O replaces the grafted group's H with OH, releasing H₂", "what_changes": "the surface", "about": "These values are gathered from the members' own records, and the series may have further members that aren't given here. A pair of members is compared in the methods that have both. The methods disagree on it if two put it in opposite orders, each by more than any stated margin, and it's otherwise too close to tell if one is within that margin. Signs are counted likewise. A percentage is null where the mean size is within the margin. Agreement between methods doesn't show that they're right.", "quantities": [{"quantity": "the harmonic wavenumber of the mean O–H stretch of hydrogen-bonded OH on M, after the step, in cm⁻¹", "methods_and_checks": ["Plane-wave PAW DFT on slabs in VASP 6.6.1, with each method's force constants at its own minimum, for the atoms around the named group alone. In the quantity's name, M stands for an added group's central atom, A for one of the face's own atoms other than C, N, O or a chalcogen, and Hal for a halogen. A mean is over r²SCAN+rVV10's modes of that motion, by our code's assignment, whatever their phase or intensity, so neither it nor a highest mode need be where a member's band peaks. The other methods' modes are matched to those. Anharmonicity, which these values lack, lowers a stretch of H by about 4%, or more if it's hydrogen-bonded. Against 27 measured bands of groups on oxides and nitrides, mostly as powders or films, r²SCAN+rVV10's wavenumbers (with anharmonicity for stretches of H, and otherwise harmonic) are a median 1.5% off, or 27 cm⁻¹, with 11 too high. 25 are within 6%, and the worst is 9% off. Of 24 differences of 20 cm⁻¹ or more between like bands, 19 have the right sign, and their median error is 60%. 2 more measured bands couldn't be matched with a calculated one. 1 hadn't finished, and couldn't turn the verdict. That missed our marks, which were a median of 2.5%, nine in ten within 6%, four signs in five, and differences to 50%."], "members": [{"member": "amorphous InGaZnO₄ with 6.9 OH per nm²", "note": "Here it's the mean O–H stretch of hydrogen-bonded OH on Si.", "r²SCAN+rVV10": 3064.0, "rev-vdW-DF2": 2951.0, "PBEsol": 2715.0}, {"member": "α-cristobalite SiO₂(101) with 4.9 single silanols per nm²", "note": "Here it's the mean O–H stretch of hydrogen-bonded OH on Si.", "r²SCAN+rVV10": 3600.0, "rev-vdW-DF2": 3478.0, "PBEsol": 3381.0}], "agreement": {"margin": 10.0, "all methods": {"on_each_member's_sign": {"agree": 2, "disagree": 0}, "on_each_pair's_order": {"agree": 1, "disagree": 0}}, "rev-vdW-DF2 against r²SCAN+rVV10": {"on_each_member's_sign": {"agree": 2, "disagree": 0}, "on_each_pair's_order": {"agree": 1, "disagree": 0}, "mean_difference": -118.0, "mean_absolute_difference_as_percent_of_the_mean_size": 3.5, "mean_absolute_difference_in_changes_between_members_as_percent_of_their_mean_size": 1.7}, "PBEsol against r²SCAN+rVV10": {"on_each_member's_sign": {"agree": 2, "disagree": 0}, "on_each_pair's_order": {"agree": 1, "disagree": 0}, "mean_difference": -284.0, "mean_absolute_difference_as_percent_of_the_mean_size": 8.5, "mean_absolute_difference_in_changes_between_members_as_percent_of_their_mean_size": 24.3}}}, {"quantity": "the harmonic wavenumber of the mean M–H stretch of MH₂, after the step, in cm⁻¹", "methods_and_checks": ["Plane-wave PAW DFT on slabs in VASP 6.6.1, with each method's force constants at its own minimum, for the atoms around the named group alone. In the quantity's name, M stands for an added group's central atom, A for one of the face's own atoms other than C, N, O or a chalcogen, and Hal for a halogen. A mean is over r²SCAN+rVV10's modes of that motion, by our code's assignment, whatever their phase or intensity, so neither it nor a highest mode need be where a member's band peaks. The other methods' modes are matched to those. Anharmonicity, which these values lack, lowers a stretch of H by about 4%, or more if it's hydrogen-bonded. Against 27 measured bands of groups on oxides and nitrides, mostly as powders or films, r²SCAN+rVV10's wavenumbers (with anharmonicity for stretches of H, and otherwise harmonic) are a median 1.5% off, or 27 cm⁻¹, with 11 too high. 25 are within 6%, and the worst is 9% off. Of 24 differences of 20 cm⁻¹ or more between like bands, 19 have the right sign, and their median error is 60%. 2 more measured bands couldn't be matched with a calculated one. 1 hadn't finished, and couldn't turn the verdict. That missed our marks, which were a median of 2.5%, nine in ten within 6%, four signs in five, and differences to 50%."], "members": [{"member": "amorphous InGaZnO₄ with 6.9 OH per nm²", "note": "Here it's the mean Si–H stretch of SiH₂ on two O.", "r²SCAN+rVV10": 2137.0, "rev-vdW-DF2": 2076.0, "PBEsol": 2052.0}, {"member": "α-cristobalite SiO₂(101) with 4.9 single silanols per nm²", "note": "Here it's the mean Si–H stretch of SiH₂ on two O.", "r²SCAN+rVV10": 2258.0, "rev-vdW-DF2": 2194.0, "PBEsol": 2191.0}], "agreement": {"margin": 10.0, "all methods": {"on_each_member's_sign": {"agree": 2, "disagree": 0}, "on_each_pair's_order": {"agree": 1, "disagree": 0}}, "rev-vdW-DF2 against r²SCAN+rVV10": {"on_each_member's_sign": {"agree": 2, "disagree": 0}, "on_each_pair's_order": {"agree": 1, "disagree": 0}, "mean_difference": -62.5, "mean_absolute_difference_as_percent_of_the_mean_size": 2.8, "mean_absolute_difference_in_changes_between_members_as_percent_of_their_mean_size": 2.5}, "PBEsol against r²SCAN+rVV10": {"on_each_member's_sign": {"agree": 2, "disagree": 0}, "on_each_pair's_order": {"agree": 1, "disagree": 0}, "mean_difference": -76.0, "mean_absolute_difference_as_percent_of_the_mean_size": 3.5, "mean_absolute_difference_in_changes_between_members_as_percent_of_their_mean_size": 14.9}}}, {"quantity": "the harmonic wavenumber of the mean scissor of MH₂, after the step, in cm⁻¹", "methods_and_checks": ["Plane-wave PAW DFT on slabs in VASP 6.6.1, with each method's force constants at its own minimum, for the atoms around the named group alone. In the quantity's name, M stands for an added group's central atom, A for one of the face's own atoms other than C, N, O or a chalcogen, and Hal for a halogen. A mean is over r²SCAN+rVV10's modes of that motion, by our code's assignment, whatever their phase or intensity, so neither it nor a highest mode need be where a member's band peaks. The other methods' modes are matched to those. Anharmonicity, which these values lack, lowers a stretch of H by about 4%, or more if it's hydrogen-bonded. Against 27 measured bands of groups on oxides and nitrides, mostly as powders or films, r²SCAN+rVV10's wavenumbers (with anharmonicity for stretches of H, and otherwise harmonic) are a median 1.5% off, or 27 cm⁻¹, with 11 too high. 25 are within 6%, and the worst is 9% off. Of 24 differences of 20 cm⁻¹ or more between like bands, 19 have the right sign, and their median error is 60%. 2 more measured bands couldn't be matched with a calculated one. 1 hadn't finished, and couldn't turn the verdict. That missed our marks, which were a median of 2.5%, nine in ten within 6%, four signs in five, and differences to 50%."], "members": [{"member": "amorphous InGaZnO₄ with 6.9 OH per nm²", "note": "Here it's the mean scissor of SiH₂ on two O.", "r²SCAN+rVV10": 1017.0, "rev-vdW-DF2": 972.0, "PBEsol": 974.0}, {"member": "α-cristobalite SiO₂(101) with 4.9 single silanols per nm²", "note": "Here it's the mean scissor of SiH₂ on two O.", "r²SCAN+rVV10": 977.0, "rev-vdW-DF2": 943.0, "PBEsol": 927.0}], "agreement": {"margin": 10.0, "all methods": {"on_each_member's_sign": {"agree": 2, "disagree": 0}, "on_each_pair's_order": {"agree": 1, "disagree": 0}}, "rev-vdW-DF2 against r²SCAN+rVV10": {"on_each_member's_sign": {"agree": 2, "disagree": 0}, "on_each_pair's_order": {"agree": 1, "disagree": 0}, "mean_difference": -39.5, "mean_absolute_difference_as_percent_of_the_mean_size": 4.0, "mean_absolute_difference_in_changes_between_members_as_percent_of_their_mean_size": 27.5}, "PBEsol against r²SCAN+rVV10": {"on_each_member's_sign": {"agree": 2, "disagree": 0}, "on_each_pair's_order": {"agree": 1, "disagree": 0}, "mean_difference": -46.5, "mean_absolute_difference_as_percent_of_the_mean_size": 4.7, "mean_absolute_difference_in_changes_between_members_as_percent_of_their_mean_size": 17.5}}}]}